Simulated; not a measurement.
{"formula": "BaAu4Ge2", "space_group": "C2/m", "property": "optical response and colour of a metal", "method": {"name": "r²SCAN", "program": "dft", "known_error": "In our tests on 21 metals, its reflectance near 633 nm missed the measured one by 4 percentage points in the median, but by 19 to 28 in copper, TiN and AuAl₂, and in an earlier test by 38 in VN."}, "notes": ["The spectrum is that of independent particles, without local fields or spin–orbit coupling. The free electrons' damping isn't calculated, but taken as 0.1 eV. The transitions between bands are smeared by 0.1 eV, and their lifetimes, which would smooth peaks and dips, are left out.", "A reflectance is a flat surface's at normal incidence, and the colour is that of its mirror reflection in daylight. They and ε are means over polarisations. The film is free-standing and has that mean ε, and the sunlight is AM1.5G. The sphere is far smaller than the wavelength, and a value for a range is a mean over photon energy.", "r²SCAN puts the filled d bands of Au too high, so any transitions from them begin too low, in a true metal by some tenths of an eV.", "The lowest plasmon is taken as the first energy at which ε₁ rises through zero with an ε₂ under 2, or under 5 if that zero is sharp. The strongest peak of energy loss can lie far higher. Over 8 eV ε₁ often grazes zero, so the plasmon can be many eV wide, and another zero could have counted. Its energy hasn't been tested against measurement."], "structure": {"cell": {"a": 7.245, "b": 6.509, "c": 6.975, "beta": 105.48}, "sites": [["Ba", "2a", 0, 0, 0], ["Au", "8j", 0.1654, 0.2345, 0.662], ["Ge", "4i", 0.4616, 0, 0.7934]], "relaxed_in": "r²SCAN", "starting_structure": "a calculated one from the Alexandria database"}, "values": {"unscreened_plasma_energy_of_free_electrons_eV": 3.85, "least_unscreened_plasma_energy_over_polarisations_eV": 2.96, "polarisation_of_plasmon_and_onset": "in the direction in which the crystal conducts best", "lowest_plasmon_eV": 11.16, "interband_onset_eV": null, "reflectance_percent": {"450 nm": 49, "550 nm": 55, "633 nm": 54, "650 nm": 54}, "permittivity_at_633_nm": {"ε1": 0.88, "ε2": 21}, "interband_ε2": {"0.5 eV": 34, "0.75 eV": 34, "1 eV": 27, "1.25 eV": 28, "1.5 eV": 22, "2 eV": 21, "3 eV": 13, "5 eV": 6.3}, "colour_CIELAB": {"L*": 79, "a*": -2, "b*": 5, "C*": 5}, "sunlight_absorbed_by_an_opaque_piece_percent": 44, "daylight_through_a_10_nm_film_percent": 24, "width_of_hyperbolic_range_eV": 0.0, "absorption_of_a_small_sphere_in_water_um2_per_um3": {"400 to 700 nm": 17, "700 to 1350 nm": 5.5}, "mean_interband_ε2_from_800_to_2500_nm": 29}, "ground_state": {"method": "r²SCAN", "program": "dft", "energy_above_hull_meV_per_atom": 63, "magnetic_order": "none"}, "notes_on_the_results": {"notes": ["The free electrons' plasma energy is 3.85 eV (4.3 at 8° from a, 4.1 along b and 3.0 nearly perpendicular to the ab plane). The plasmon is given for light polarised in the direction in which the crystal conducts best. That polarisation's ε₁ first rises through zero at 3.63 eV, but with an ε₂ of 9.0 that is too damped to count as a plasmon. The lowest zero that is sharp, or has little loss, is the plasmon at 11.16 eV.", "Up to 8 eV, the mean ε₂ of the transitions between bands has a local peak of 35 at 0.6 eV. For light polarised in the direction in which the crystal conducts best, the ε₂ of the transitions between bands is already over 1 at 0.3 eV, the lowest energy that is looked at, so no onset is given. A clear window, in which it stays under 1 just above the plasmon, is looked for only where the plasmon lies under 5 eV.", "At 633 nm, by axis, ε is −2.7 + 18i at 36° from a, 0.27 + 25i at 51° from c and 5.0 + 20i along b. Depending on the polarisation, the reflectance runs from 50 to 57%, a contrast of 6 points by the unrounded values.", "The absorption of a small sphere of it in water has no strong, clear peak between 0.5 and 5 eV, but rises to 78 μm² per μm³ by 5 eV. The sphere's plasmon needs ε₁ near −3.5 and a small ε₂.", "From 0.54 eV to 2.25 eV, ε₁ is negative for one polarisation and positive for another, and that is the widest of several such stretches. But to count as hyperbolic it has to be larger in size than ε₂ in both, and no such range is 0.05 eV wide. Within that stretch it comes nearest at 1.76 eV, where ε is −4.4 + 21i at 21° from a and 4.2 + 18i along b."]}, "run_times": {"this_property": ["r²SCAN single point with independent-particle optics (7 atoms, 405 k-points, 109 bands, k·p interpolation between the k-points): 77 s on 4 vCPUs (AMD EPYC)."]}}